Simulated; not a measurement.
{"formula": "CaCu6As4", "space_group": "I4/mmm", "property": "electric field gradients and quadrupole couplings", "method": {"name": "r²SCAN", "program": "dft", "known_error": "In our tests on 74 crystals, 83 quadrupole couplings of various elements lay typically 10% from the measured ones, and within 25% four times in five, though small ones can be far off."}, "notes": ["The gradients are for atoms at rest. Vzz is the tensor's principal value of largest size. A coupling is the size of eQVzz/h, for the isotope's tabulated quadrupole moment Q (Stone, IAEA, INDC(NDS)-0833, 2021). A site's number counts its element's sites in the structure's order."], "caution": "Some of these results are doubtful; see the notes after them.", "structure": {"cell": {"a": 4.078, "c": 21.478}, "sites": [["Ca", "2a", 0, 0, 0], ["Cu", "4d", 0, 0.5, 0.25], ["Cu", "8g", 0, 0.5, 0.1205], ["As", "4e", 0, 0, 0.1863], ["As", "4e", 0, 0, 0.441]], "relaxed_in": "r²SCAN", "starting_structure": "a calculated one from the Alexandria database"}, "values": {"sites": {"Ca": {"Vzz_1e21_V_per_m2": -0.02}, "Cu1": {"Vzz_1e21_V_per_m2": -0.47, "asymmetry": 0.0, "Vzz_axis": "along c", "isotope": "63Cu", "quadrupole_coupling_size_MHz": 2.52, "highest_NQR_line_MHz": 1.26}, "Cu2": {"Vzz_1e21_V_per_m2": 0.69, "asymmetry": 0.2, "Vzz_axis": "at right angles to c", "isotope": "63Cu", "quadrupole_coupling_size_MHz": 3.66, "highest_NQR_line_MHz": 1.84}, "As1": {"Vzz_1e21_V_per_m2": -0.41, "asymmetry": 0.0, "isotope": "75As", "quadrupole_coupling_size_MHz": 3.11, "highest_NQR_line_MHz": 1.56}, "As2": {"Vzz_1e21_V_per_m2": 19.8, "asymmetry": 0.0, "isotope": "75As", "quadrupole_coupling_size_MHz": 149, "highest_NQR_line_MHz": 74.4}}}, "ground_state": {"method": "r²SCAN", "program": "dft", "energy_above_hull_meV_per_atom": 17, "magnetic_order": "none"}, "notes_on_the_results": {"notes": ["At Cu1, a coarser mesh of k-points changes the gradient by 19%.", "At Cu2, a coarser mesh of k-points changes the gradient by 16%.", "By Löwdin's projections, Cu1's d orbitals hold 9.75 electrons, and dxy + dx²−y² − (dxz + dyz)/2 − dz² is −0.01, with z along the axis of Vzz; Cu2's d orbitals hold 9.76 electrons, and dxy + dx²−y² − (dxz + dyz)/2 − dz² is 0.00, with z along the axis of Vzz. These counts move charge from anions to cations, so they compare only between sites with like neighbours, and to about 0.03 electron. A positive imbalance makes Vzz more positive, but uneven p orbitals, which aren't counted, often outweigh it.", "At Ca, As1 and As2, a coarser mesh of k-points may change the gradient by up to a quarter, or by 0.04 × 10²¹ V/m² where it is small.", "At Ca the asymmetry comes out as 0.00, and 43Ca's coupling and highest NQR line as 0.021 and 0.005 MHz. Only Vzz is given as a value, and it shows only that the gradient is near zero, since in a metal so small a one may be mostly the k-mesh's noise."]}, "run_times": {"this_property": ["r²SCAN single point with electric field gradients (11 atoms, 1,024 k-points): 14 s on 16 vCPUs (AMD EPYC).", "r²SCAN single point with electric field gradients (11 atoms, 576 k-points): 16 s on 4 vCPUs (AMD EPYC).", "r²SCAN single point (11 atoms, 576 k-points): 25 s on 4 vCPUs (AMD EPYC).", "Together these used 6.5 vCPU-minutes."]}}